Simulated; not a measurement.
{"formula": "TiRhSi", "space_group": "Pnma", "property": "surface energy and work function", "of": {"face": "(1 0 1)", "termination": "TiSi, with Ti at 0.25 Å beneath it as cut"}, "method": {"name": "r²SCAN on a slab", "program": "dft", "known_error": "In our r²SCAN tests, work functions were 0.2 eV too low on average and up to 0.7 (37 faces of 16 crystals), and five elements' mean surface energies within 21% of measurement; compounds' are untested."}, "notes": ["The surface stress is rough: in our test on one face of a metal, it went from 0.8 to 1.9 N/m with the mesh and the thickness.", "The cut breaks 16.5 Ti–Rh (2.91 to 2.94 Å), 16.5 Ti–Si (2.68 Å), 16.5 Ti–Ti (3.27 to 3.28 Å) and 5.5 Rh–Si (2.39 Å) bonds per nm², for the two new faces together.", "The slab is bare and stoichiometric. A learned potential (PET-OMat) chose its cut and starting positions, from which r²SCAN relaxed it. A reconstruction may have been missed, and no other thickness was tried."], "caution": "The crystal's structure or ground state is in some doubt; see the notes after the results.", "values": {"surface_energy_J_per_m2": 2.22, "work_function_eV": 4.07, "tensile_surface_stress_averaged_over_directions_N_per_m": 1.3, "outer_atoms_move_out_from_slab_middle_A": {"Ti": -0.2, "Si": 0.09}}, "structure": {"cell": {"a": 6.258, "b": 3.804, "c": 7.222}, "sites": [["Ti", "4c", 0.0238, 0.25, 0.1838], ["Rh", "4c", 0.1515, 0.25, 0.5648], ["Si", "4c", 0.269, 0.25, 0.8797]], "relaxed_in": "r²SCAN", "starting_structure": "a calculated one from the Materials Project", "slab": {"atoms": 36, "thickness_A": 14.2, "surface_cell": {"a": 3.8, "b": 9.56, "gamma": 90.0}}}, "ground_state": {"method": "r²SCAN", "program": "dft", "energy_above_hull_meV_per_atom": 0, "magnetic_order": "none"}, "notes_on_the_results": {"notes": ["The remaining notes are on the crystal's structure and ground state.", "Learned potentials relaxed some other structures of this formula and put them higher, and DFT didn't calculate them, so one may still be lower."]}, "run_times": {"this_property": ["The learned potential PET-OMat, first guess at the structure, which DFT may not use (12 atoms): 8 s on 4 vCPUs (AMD EPYC).", "The learned potential PET-OMat, screening and relaxations of candidate slabs, 4 runs (at most 112 atoms): from 37 s (1 face) to 3.8 min (13 faces) on 16 vCPUs, summing to 5.8 min.", "r²SCAN relaxation in a fixed cell, 4 runs (cell with vacuum): from 36 s (24 atoms, 50 k-points, 7 steps) to 51 s (36 atoms, 40 k-points, 6 steps) on 16 vCPUs (AMD EPYC), summing to 2.9 min.", "r²SCAN single point, 7 runs: from 13 s (12 atoms, 1,320 k-points) to 61 s (24 atoms, 135 k-points, cell with vacuum) on 16 vCPUs, summing to 3.6 min.", "Together these used 3.3 vCPU-hours.", "These runs were for 4 cuts of its faces together."]}}